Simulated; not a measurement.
{"formula": "Ti3Co", "space_group": "Pnma", "property": "Bader charges", "method": {"name": "r²SCAN, with Bader's analysis of the density", "program": "our DFT code", "known_error": "In our tests on over 100 crystals, our DFT code's and VASP's mean charges of an element differed by 0.01 e in the median, and by about 0.3 e at most, in perchlorates, where our DFT code's match a calculation with all the electrons."}, "notes": ["A Bader charge is not an oxidation state: in a salt it's usually smaller, and in an alloy it also counts how the atoms share the space.", "Our own script averages the atoms' charges, and gives any maximum of the density on a bond between two like atoms of a non-metal or metalloid to those atoms.", "Electrons between the atoms, as in an electride, count as an atom's unless the density has a maximum there.", "The remaining notes are on the crystal's structure and ground state.", "r²SCAN puts the magnetic metals Cr, Fe and Co too low in energy beside many of their compounds, so one that has been made can seem unstable, most of all where that element is among its competing phases."], "caution": "The crystal's structure or ground state is in some doubt; see the notes after the results.", "structure": {"cell": {"a": 5.337, "b": 8.56, "c": 5.389}, "sites": [["Ti", "4c", 0.0207, 0.25, 0.1593], ["Ti", "8d", 0.2096, 0.0516, 0.6409], ["Co", "4c", 0.3941, 0.25, 0.8931]], "relaxed_in": "r²SCAN", "starting_structure": "a calculated one, made by putting other elements into a structure from the Materials Project or the Crystallography Open Database and relaxing it with the learned potential PET-OMat"}, "values": {"mean_charges_e": {"Ti": 0.69, "Co": -2.07}, "mean_basin_volumes_Å3": {"Ti": 13.8, "Co": 20.2}}, "ground_state": {"method": "r²SCAN", "program": "our DFT code", "energy_above_hull_meV_per_atom": 96, "magnetic_order": "ferromagnetic", "kind_of_order_is_decided_in_this_method": false}, "notes_on_the_results": {"notes": ["The remaining notes are on the crystal's structure and ground state.", "Another structure of this formula, one built by analogy in space group Cmcm, lies 29 meV per atom below the crystal.", "The magnetic order is undecided, since the lowest states are too close to rank with confidence. DFT often gives a metal weak moments that the real one lacks, so this one's may not be real."]}, "run_times": {"this_property": ["Our DFT code, r²SCAN single point with Bader charges (16 atoms, 448 k-points, spin-polarised): 2.4 min on 16 vCPUs (Intel Xeon)."]}}